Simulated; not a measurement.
{"molecule": "Mo(Me-amd)2", "what": "The cross section and rate for the ionisation of bis(N,N'-dimethylacetamidinato)molybdenum by electrons, with its polarisability, in the gas", "formula": "C8H18MoN4", "ligands": {"Me-amd": "N,N'-dimethylacetamidinato"}, "about": "Each species is calculated as one molecule in vacuum, in its lowest form found. Molecules are chosen to fill series, and some have never been made.", "series": ["The ions of M(Me-amd)2, in the gas", "The ions of MoX2, in the gas", "The ions of MoOₙ(Me-amd)2, in the gas"], "method": {"structure": "The lowest form found of the neutral, a quintet, from starts that the learned potential OrbMol-v2 proposed. It was relaxed in ωB97X-D3(BJ), in PySCF.", "cross_section": "The binary-encounter-Bethe (BEB) model of Kim and Rudd (Phys. Rev. A 50, 3954), a formula with no fitted constant, on the binding and kinetic energies of Hartree–Fock orbitals from PySCF 2.15.1. Those are in def2-TZVP. The level with the largest share (87%) of the orbital that ωB97X-D3(BJ)'s ion lacks is moved to ωB97M-V's vertical ionisation energy, as is any that lies above that, and the others keep Hartree–Fock's energies, which are often too deep. The rates depend strongly on those levels, so they're rougher than the peak. It's the total over all the ions that a collision gives, but leaves out excitation followed by autoionisation. Orbitals of like energies are listed together. Atoms beyond Ne have that basis uncontracted, and SBKJC core potentials, after Huo and Kim (Chem. Phys. Lett. 319, 576). Ionisation from those cores is left out.", "on_G₀W₀'s_levels": "The same sum, on ωB97X-D3(BJ)'s orbitals in that basis, with their binding energies from PySCF's G₀W₀ (density-fitted, by analytic continuation), and with no level moved. Each estimates a band of the photoelectron spectrum, without spin–orbit coupling, though beyond about 20 eV a real band often breaks up into satellites. Levels that DFT puts deeper than 40 eV only keep DFT's energies, and are marked so. A level's make-up is Löwdin's, in the free atoms' orbitals. Each spin has levels of its own, which only roughly stand for the ion's multiplets.", "dipole_and_polarisability": "ωB97M-V without its VV10 term, in PySCF, with all electrons in x2c-TZVPPall and diffuse functions. The polarisability is the electronic part alone, from the dipole in small static fields."}, "checks_against_measurements": ["On 1 measured peak cross section of a transition metal's compound, BEB on Hartree–Fock's levels is off by 0.30 Å² (2.0%), but that is too few to judge. BEB on G₀W₀'s levels is off by 9.7%.", "The rates, and the cross sections away from the peak, aren't checked.", "On 23 measured first photoelectron bands of transition metals' compounds (mostly closed shells), G₀W₀ is off by a mean of 0.25 eV (2.6%) and at most 0.7 eV, which passes the limit of 5% that was set beforehand. Their deeper levels aren't checked.", "On 16 measured polarisabilities (of hydrides, halides, three metallocenes and OsO4), ωB97M-V is off by a mean of 0.31 Å³ (3.6%), which passes the limit of 6% that was set beforehand, as do its trends. It had no case like this one, so this counts as unchecked."], "vertical_ionisation_energy_eV": {"ωB97M-V": 5.88, "PBE0-D3(BJ)": 5.69, "r²SCAN-D4": 5.5, "B2GP-PLYP-D3(BJ)": 5.67}, "Hartree–Fock_orbitals_[binding_eV,kinetic_eV,electrons]": [[7.1, 52.7, 1, "moved to the ionisation energy"], [8.1, 42.4, 2], [8.2, 44.4, 1], [8.3, 56.0, 1], [8.4, 43.2, 1], [9.3, 56.8, 1], [10.2, 47.2, 2], [10.5, 48.4, 1], [11.3, 45.3, 1], [11.5, 44.7, 2], [11.8, 42.8, 1], [12.2, 33.7, 3], [12.6, 40.4, 2], [12.9, 33.8, 1], [14.3, 39.0, 4], [14.7, 32.0, 4], [15.1, 28.2, 8], [15.5, 26.5, 4], [16.7, 25.9, 4], [17.3, 36.1, 3], [17.5, 32.1, 4], [17.6, 35.8, 1], [18.9, 41.9, 4], [23.5, 41.6, 4], [25.7, 37.7, 4], [26.9, 38.5, 4], [30.8, 49.8, 4], [33.9, 49.2, 4], [44.4, 51.0, 2], [45.3, 49.4, 1], [51.5, 49.4, 3], [76.8, 33.1, 1], [82.0, 32.4, 1], [306.2, 436.0, 16], [422.0, 601.8, 8]], "BEB_cross_section_Å²": {"8 eV": 0.342, "10 eV": 1.43, "12 eV": 2.91, "15 eV": 5.91, "20 eV": 12.9, "30 eV": 23.3, "50 eV": 32.2, "70 eV": 34.2, "100 eV": 33.5, "200 eV": 26.8, "500 eV": 15.8, "1000 eV": 9.62}, "its_peak": {"eV": 76, "Å²": 34.3}, "BEB_rate_coefficient_for_Maxwellian_electrons_m³_per_s": {"kT = 2 eV": {"value": 1.9e-15, "with_the_methods'_highest_and_lowest_ionisation_energies": [1.9e-15, 2.1e-15]}, "kT = 3 eV": {"value": 1e-14, "with_the_methods'_highest_and_lowest_ionisation_energies": [1e-14, 1.1e-14]}, "kT = 5 eV": {"value": 5.2e-14, "with_the_methods'_highest_and_lowest_ionisation_energies": [5.2e-14, 5.4e-14]}, "kT = 10 eV": {"value": 2.4e-13, "with_the_methods'_highest_and_lowest_ionisation_energies": [2.4e-13, 2.5e-13]}}, "on_G₀W₀'s_levels": {"G₀W₀_levels_[binding_eV,kinetic_eV,electrons,make-up]": [[5.9, 56.3, 1, "52% Mo 4d, 42% N 2p"], [6.3, 54.9, 1, "83% Mo 4d"], [6.7, 40.1, 1, "71% Mo 4d, 23% Mo 5s"], [6.9, 55.1, 1, "96% Mo 4d"], [7.4, 46.4, 2, "86% N 2p"], [7.7, 44.4, 1, "79% N 2p"], [8.5, 44.4, 1, "47% Mo 4d, 43% N 2p"], [9.2, 49.5, 2, "65% N 2p"], [10.0, 47.5, 2, "64% N 2p"], [10.3, 43.6, 1, "49% N 2p, 25% C 2p"], [10.6, 43.7, 1, "45% N 2p, 26% C 2p"], [11.2, 34.3, 3, "41% C 2p, 35% N 2p"], [11.2, 41.9, 1, "41% N 2p"], [11.5, 41.0, 1, "36% N 2p, 21% C 2p"], [11.6, 33.8, 1, "38% C 2p, 28% N 2p"], [13.2, 39.3, 4, "50% C 2p, 25% N 2p"], [13.7, 33.8, 4, "54% C 2p, 32% H 1s"], [14.1, 28.8, 8, "59% C 2p, 32% H 1s"], [14.4, 27.1, 4, "55% C 2p, 31% H 1s"], [15.3, 26.3, 4, "56% C 2p, 20% H 1s"], [15.7, 36.2, 3, "53% C 2p, 23% N 2p"], [15.9, 33.0, 5, "49% C 2p, 25% N 2p"], [16.9, 42.7, 4, "38% C 2p"], [20.8, 43.1, 4, "30% C 2s, 30% H 1s"], [22.6, 38.7, 4, "39% C 2s, 26% H 1s"], [23.4, 39.7, 4, "50% C 2s, 26% H 1s"], [26.1, 50.4, 4, "42% N 2s, 24% C 2p"], [28.5, 49.9, 4, "40% N 2s, 34% C 2s"], [41.4, 50.7, 2, "100% Mo 4p", "DFT's"], [42.0, 49.5, 1, "96% Mo 4p", "DFT's"], [44.6, 49.9, 3, "99% Mo 4p", "DFT's"], [69.0, 33.2, 1, "98% Mo 4s", "DFT's"], [71.5, 33.0, 1, "98% Mo 4s", "DFT's"], [280.1, 435.5, 16, "99% C 1s", "DFT's"], [391.1, 601.3, 8, "100% N 1s", "DFT's"]], "BEB_cross_section_Å²": {"8 eV": 0.996, "10 eV": 2.87, "12 eV": 5.22, "15 eV": 9.46, "20 eV": 18.1, "30 eV": 29.9, "50 eV": 39.1, "70 eV": 40.8, "100 eV": 39.4, "200 eV": 31.0, "500 eV": 18.1, "1000 eV": 11.0}, "its_peak": {"eV": 70, "Å²": 40.8}, "BEB_rate_coefficient_for_Maxwellian_electrons_m³_per_s": {"kT = 2 eV": 3.4e-15, "kT = 3 eV": 1.7e-14, "kT = 5 eV": 7.7e-14, "kT = 10 eV": 3.2e-13}, "agreement": "Its first level, at 5.86 eV, is within 1% of ωB97M-V's vertical ionisation energy. Its peak is 19% above that on Hartree–Fock's levels, and its rate at kT = 3 eV is 65% above theirs."}, "in_ωB97M-V": {"dipole_moment_D": 0.0, "mean_polarisability_Å³": 26.4}, "atoms_in_ωB97X-D3(BJ)_Å": "Mo 0.000 0.000 0.000; C 0.440 3.076 1.499; N 0.347 1.641 1.386; C 0.510 0.835 2.430; C 0.801 1.347 3.817; N 0.385 -0.444 2.097; C 0.514 -1.529 3.040; H 1.439 3.416 1.833; H -0.306 3.499 2.199; H 0.255 3.527 0.514; H -0.024 1.992 4.160; H 1.713 1.964 3.808; H 0.933 0.533 4.540; H -0.237 -1.486 3.850; H 1.515 -1.574 3.509; H 0.363 -2.480 2.509; C -0.511 1.529 -3.041; N -0.385 0.444 -2.097; C -0.510 -0.835 -2.430; C -0.800 -1.347 -3.817; N -0.346 -1.641 -1.386; C -0.436 -3.076 -1.500; H -0.362 2.480 -2.508; H -1.510 1.574 -3.513; H 0.243 1.486 -3.849; H -0.926 -0.533 -4.541; H 0.022 -1.996 -4.157; H -1.715 -1.959 -3.810; H -1.433 -3.417 -1.838; H -0.254 -3.527 -0.514; H 0.313 -3.498 -2.197", "run_times": ["ωB97X-D3(BJ) relaxations of a neutral species, with its vibrations, and its single points in four functionals and with spin–orbit coupling, and its ions at that structure, its Hartree–Fock orbitals and its dipole in small fields, in PySCF (31 atoms): 4,932 s on 16 vCPUs (AMD EPYC).", "ωB97X-D3(BJ) single points of a neutral and its cation, with the neutral's Hartree–Fock orbitals and G0W0 levels, in PySCF (31 atoms): 739 s on 16 vCPUs (AMD EPYC)."]}